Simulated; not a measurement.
{"material": "amorphous Si₀.₆In₀.₄O₁.₈ on 4H-SiC", "family": "amorphous insulators on GaN and silicon carbide", "design": {"channel": "4H-SiC", "host": "Si", "guest": "In", "share": 0.4, "nitrogen": 0}, "what": "one periodic stack of amorphous Si₀.₆In₀.₄O₁.₈ and 4H-SiC(0001), with two interfaces", "formula": "In16C120H24O84Si144", "method": "Quenched from the melt with the learned potential PET-MAD, and partly relaxed in r²SCAN with the channel's inner planes held. The barriers use this stack's line-up, HSE06 edges for the channel, and dielectric-dependent PBE0 edges for the vibrating glass. The channel is two mirrored halves, whose backs are capped with hydrogen and face each other across a gap.", "check_against_measurements": {"summary": "Barriers for holes were compared with 18 photoemission values from three groups, mostly of simple oxides on GaN. A change of insulator within one group's values was 0.63 eV off, against 1.03 eV for predicting no change, but among the metal oxides alone it was hardly better than predicting no change. Barriers for electrons failed the same check (1.6 eV off, no better than no change), and oxynitrides, the interface's own dipole and the other properties are unchecked.", "properties": {"barrier for holes": {"bar": "missed, with an error in a change of 0.63 eV, where 0.5 was allowed and predicting no change gives 1.03", "least_change_taken_as_resolved": "0.65 eV"}}, "failed": {"barrier for electrons": "an error in a change of 1.63 eV, against a bar of 0.50 and 1.60 for predicting no change"}}, "known_limit": "Against 12 measured cases on GaN and SiC, ten of this method's conduction edges were within about 0.8 eV, as often high as low. MgO's was about 3 eV too low, and that of an oxide of Al and Ti 1.5 eV too high. So a change in the barrier for electrons between insulators was no better than predicting none.", "caveats": ["By our own rule, a cell is partly crystallised if its cations' strongest Bragg peak is over half a perfect crystal's. Glassy ones have 0.15 to 0.4 of it, and some lie between.", "The hybrid's gaps of these glasses can miss those of real films by about 2 eV either way. Silica's is 9.9 eV against a measured 8.9 (Afanas'ev and Stesmans, 2000), and MgO's barriers on GaN are 2.3 eV for holes and 0.1 for electrons, against a measured 1.2 and 2.8 (Supardan and colleagues, 2019)."], "against_photoemission": "This very pair wasn't compared. In the check's SiO₂ on 4H-SiC, the insulator's conduction edge over the channel's valence edge is 0.13 eV above one group's measured value, and the barrier for holes is 0.88 eV above one group's measured value. This design may miss by another amount.", "quench_ps": 13.8, "partly_crystallised": false, "strongest_bragg_peak_of_the_cations": 0.213, "barriers_ev": {"electrons": -0.322, "holes": 2.943}, "r2scan_gap_at_one_k_point_ev": 0.026, "largest_force_left_ev_angstrom": 0.084, "structure_from_learned_potential": {"lattice_angstrom": [[9.228, 5.328, 0.0], [-9.228, 5.328, 0.0], [0.0, 0.0, 47.332]], "sites_fractional": [["Si", 0.0047, 0.5064, 0.5794], ["Si", 0.171, 0.8396, 0.578], ["Si", 0.9983, 0.0004, 0.5793], ["Si", 0.1717, 0.3364, 0.5766], ["Si", 0.333, 0.6677, 0.579], ["Si", 0.3351, 0.1693, 0.5784], ["Si", 0.5029, 0.5059, 0.5793], ["Si", 0.6648, 0.8368, 0.5795], ["Si", 0.5047, 0.0041, 0.5816], ["Si", 0.6699, 0.3405, 0.5815], ["Si", 0.8349, 0.6751, 0.5793], ["Si", 0.8381, 0.1707, 0.5794], ["C", 0.1685, 0.6707, 0.5653], ["C", 0.339, 0.0045, 0.5658], ["C", 0.1659, 0.1652, 0.5652], ["C", 0.3367, 0.5043, 0.5647], ["C", 0.4981, 0.8356, 0.5661], ["C", 0.5031, 0.3373, 0.5663], ["C", 0.6684, 0.6713, 0.5654], ["C", 0.8343, 0.0029, 0.5655], ["C", 0.6703, 0.1727, 0.5673], ["C", 0.8361, 0.5057, 0.5672], ["C", 0.0025, 0.8375, 0.5653], ["C", 0.0026, 0.3381, 0.5657], ["Si", 0.167, 0.6672, 0.5258], ["Si", 0.3349, 0.0007, 0.5261], ["Si", 0.166, 0.1656, 0.5256], ["Si", 0.3345, 0.5013, 0.5255], ["Si", 0.4994, 0.8338, 0.5264], ["Si", 0.501, 0.334, 0.5263], ["Si", 0.6668, 0.6675, 0.526], ["Si", 0.8334, 0.0003, 0.526], ["Si", 0.6669, 0.1677, 0.5269], ["Si", 0.8334, 0.5007, 0.5266], ["Si", 0.0001, 0.8341, 0.5258], ["Si", 0.9999, 0.334, 0.5259], ["C", 0.1667, 0.5, 0.5126], ["C", 0.3333, 0.8333, 0.5126], ["C", 0.1667, 1.0, 0.5126], ["C", 0.3333, 0.3333, 0.5126], ["C", 0.5, 0.6667, 0.5126], ["C", 0.5, 0.1667, 0.5126], ["C", 0.6667, 0.5, 0.5126], ["C", 0.8333, 0.8333, 0.5126], ["C", 0.6667, 1.0, 0.5126], ["C", 0.8333, 0.3333, 0.5126], ["C", 0.0, 0.6667, 0.5126], ["C", 0.0, 0.1667, 0.5126], ["Si", 0.1667, 0.5, 0.4726], ["Si", 0.3333, 0.8333, 0.4726], ["Si", 0.1667, 1.0, 0.4726], ["Si", 0.3333, 0.3333, 0.4726], ["Si", 0.5, 0.6667, 0.4726], ["Si", 0.5, 0.1667, 0.4726], ["Si", 0.6667, 0.5, 0.4726], ["Si", 0.8333, 0.8333, 0.4726], ["Si", 0.6667, 1.0, 0.4726], ["Si", 0.8333, 0.3333, 0.4726], ["Si", 0.0, 0.6667, 0.4726], ["Si", 0.0, 0.1667, 0.4726], ["C", 0.1667, 0.6667, 0.4593], ["C", 0.3333, 0.0, 0.4593], ["C", 0.1667, 0.1667, 0.4593], ["C", 0.3333, 0.5, 0.4593], ["C", 0.5, 0.8333, 0.4593], ["C", 0.5, 0.3333, 0.4593], ["C", 0.6667, 0.6667, 0.4593], ["C", 0.8333, 0.0, 0.4593], ["C", 0.6667, 0.1667, 0.4593], ["C", 0.8333, 0.5, 0.4593], ["C", 0.0, 0.8333, 0.4593], ["C", 0.0, 0.3333, 0.4593], ["Si", 0.1667, 0.6667, 0.4194], ["Si", 0.3333, 0.0, 0.4194], ["Si", 0.1667, 0.1667, 0.4194], ["Si", 0.3333, 0.5, 0.4194], ["Si", 0.5, 0.8333, 0.4194], ["Si", 0.5, 0.3333, 0.4194], ["Si", 0.6667, 0.6667, 0.4194], ["Si", 0.8333, 0.0, 0.4194], ["Si", 0.6667, 0.1667, 0.4194], ["Si", 0.8333, 0.5, 0.4194], ["Si", 0.0, 0.8333, 0.4194], ["Si", 0.0, 0.3333, 0.4194], ["C", 1.0, 0.5, 0.4062], ["C", 0.1667, 0.8333, 0.4062], ["C", 0.0, 0.0, 0.4062], ["C", 0.1667, 0.3333, 0.4062], ["C", 0.3333, 0.6667, 0.4062], ["C", 0.3333, 0.1667, 0.4062], ["C", 0.5, 0.5, 0.4062], ["C", 0.6667, 0.8333, 0.4062], ["C", 0.5, 1.0, 0.4062], ["C", 0.6667, 0.3333, 0.4062], ["C", 0.8333, 0.6667, 0.4062], ["C", 0.8333, 0.1667, 0.4062], ["Si", 1.0, 0.5, 0.3662], ["Si", 0.1667, 0.8333, 0.3662], ["Si", 0.0, 0.0, 0.3662], ["Si", 0.1667, 0.3333, 0.3662], ["Si", 0.3333, 0.6667, 0.3662], ["Si", 0.3333, 0.1667, 0.3662], ["Si", 0.5, 0.5, 0.3662], ["Si", 0.6667, 0.8333, 0.3662], ["Si", 0.5, 1.0, 0.3662], ["Si", 0.6667, 0.3333, 0.3662], ["Si", 0.8333, 0.6667, 0.3662], ["Si", 0.8333, 0.1667, 0.3662], ["C", 0.1667, 0.6667, 0.3529], ["C", 0.3333, 0.0, 0.3529], ["C", 0.1667, 0.1667, 0.3529], ["C", 0.3333, 0.5, 0.3529], ["C", 0.5, 0.8333, 0.3529], ["C", 0.5, 0.3333, 0.3529], ["C", 0.6667, 0.6667, 0.3529], ["C", 0.8333, 0.0, 0.3529], ["C", 0.6667, 0.1667, 0.3529], ["C", 0.8333, 0.5, 0.3529], ["C", 0.0, 0.8333, 0.3529], ["C", 0.0, 0.3333, 0.3529], ["H", 0.1667, 0.6667, 0.3303], ["H", 0.3333, 0.0, 0.3303], ["H", 0.1667, 0.1667, 0.3303], ["H", 0.3333, 0.5, 0.3303], ["H", 0.5, 0.8333, 0.3303], ["H", 0.5, 0.3333, 0.3303], ["H", 0.6667, 0.6667, 0.3303], ["H", 0.8333, 0.0, 0.3303], ["H", 0.6667, 0.1667, 0.3303], ["H", 0.8333, 0.5, 0.3303], ["H", 0.0, 0.8333, 0.3303], ["H", 0.0, 0.3333, 0.3303], ["Si", 0.9971, 0.5, 0.9994], ["Si", 0.1684, 0.8325, 0.0001], ["Si", 0.003, 0.0001, 0.9976], ["Si", 0.1665, 0.3351, 0.0002], ["Si", 0.3308, 0.6652, 0.9999], ["Si", 0.3371, 0.1688, 0.0016], ["Si", 0.4939, 0.5005, 0.9987], ["Si", 0.6637, 0.8339, 0.999], ["Si", 0.4985, 0.0026, 0.0008], ["Si", 0.6618, 0.333, 0.0015], ["Si", 0.8329, 0.6682, 0.997], ["Si", 0.8314, 0.1624, 0.9989], ["C", 0.1649, 0.6647, 0.0135], ["C", 0.3326, 0.0009, 0.0148], ["C", 0.167, 0.1672, 0.0127], ["C", 0.3319, 0.5006, 0.0144], ["C", 0.4969, 0.8339, 0.0131], ["C", 0.4985, 0.3377, 0.0142], ["C", 0.6647, 0.6655, 0.0116], ["C", 0.8348, 0.9987, 0.0125], ["C", 0.6678, 0.1677, 0.014], ["C", 0.8304, 0.5016, 0.0127], ["C", 0.9986, 0.8324, 0.0123], ["C", 0.9975, 0.3315, 0.0128], ["Si", 0.1665, 0.6662, 0.0529], ["Si", 0.3331, 0.9999, 0.0536], ["Si", 0.1663, 0.1664, 0.0527], ["Si", 0.3333, 0.5001, 0.0534], ["Si", 0.4993, 0.8333, 0.0528], ["Si", 0.4997, 0.3347, 0.0534], ["Si", 0.6665, 0.6662, 0.0521], ["Si", 0.8339, 0.9998, 0.0524], ["Si", 0.6673, 0.1668, 0.0532], ["Si", 0.833, 0.501, 0.0526], ["Si", 0.9991, 0.8329, 0.0523], ["Si", 0.9994, 0.3329, 0.0527], ["C", 0.1667, 0.5, 0.0664], ["C", 0.3333, 0.8333, 0.0664], ["C", 0.1667, 1.0, 0.0664], ["C", 0.3333, 0.3333, 0.0664], ["C", 0.5, 0.6667, 0.0664], ["C", 0.5, 0.1667, 0.0664], ["C", 0.6667, 0.5, 0.0664], ["C", 0.8333, 0.8333, 0.0664], ["C", 0.6667, 1.0, 0.0664], ["C", 0.8333, 0.3333, 0.0664], ["C", 0.0, 0.6667, 0.0664], ["C", 0.0, 0.1667, 0.0664], ["Si", 0.1667, 0.5, 0.1064], ["Si", 0.3333, 0.8333, 0.1064], ["Si", 0.1667, 1.0, 0.1064], ["Si", 0.3333, 0.3333, 0.1064], ["Si", 0.5, 0.6667, 0.1064], ["Si", 0.5, 0.1667, 0.1064], ["Si", 0.6667, 0.5, 0.1064], ["Si", 0.8333, 0.8333, 0.1064], ["Si", 0.6667, 1.0, 0.1064], ["Si", 0.8333, 0.3333, 0.1064], ["Si", 0.0, 0.6667, 0.1064], ["Si", 0.0, 0.1667, 0.1064], ["C", 0.1667, 0.6667, 0.1197], ["C", 0.3333, 0.0, 0.1197], ["C", 0.1667, 0.1667, 0.1197], ["C", 0.3333, 0.5, 0.1197], ["C", 0.5, 0.8333, 0.1197], ["C", 0.5, 0.3333, 0.1197], ["C", 0.6667, 0.6667, 0.1197], ["C", 0.8333, 0.0, 0.1197], ["C", 0.6667, 0.1667, 0.1197], ["C", 0.8333, 0.5, 0.1197], ["C", 0.0, 0.8333, 0.1197], ["C", 0.0, 0.3333, 0.1197], ["Si", 0.1667, 0.6667, 0.1596], ["Si", 0.3333, 0.0, 0.1596], ["Si", 0.1667, 0.1667, 0.1596], ["Si", 0.3333, 0.5, 0.1596], ["Si", 0.5, 0.8333, 0.1596], ["Si", 0.5, 0.3333, 0.1596], ["Si", 0.6667, 0.6667, 0.1596], ["Si", 0.8333, 0.0, 0.1596], ["Si", 0.6667, 0.1667, 0.1596], ["Si", 0.8333, 0.5, 0.1596], ["Si", 0.0, 0.8333, 0.1596], ["Si", 0.0, 0.3333, 0.1596], ["C", 1.0, 0.5, 0.1728], ["C", 0.1667, 0.8333, 0.1728], ["C", 0.0, 0.0, 0.1728], ["C", 0.1667, 0.3333, 0.1728], ["C", 0.3333, 0.6667, 0.1728], ["C", 0.3333, 0.1667, 0.1728], ["C", 0.5, 0.5, 0.1728], ["C", 0.6667, 0.8333, 0.1728], ["C", 0.5, 1.0, 0.1728], ["C", 0.6667, 0.3333, 0.1728], ["C", 0.8333, 0.6667, 0.1728], ["C", 0.8333, 0.1667, 0.1728], ["Si", 1.0, 0.5, 0.2128], ["Si", 0.1667, 0.8333, 0.2128], ["Si", 0.0, 0.0, 0.2128], ["Si", 0.1667, 0.3333, 0.2128], ["Si", 0.3333, 0.6667, 0.2128], ["Si", 0.3333, 0.1667, 0.2128], ["Si", 0.5, 0.5, 0.2128], ["Si", 0.6667, 0.8333, 0.2128], ["Si", 0.5, 1.0, 0.2128], ["Si", 0.6667, 0.3333, 0.2128], ["Si", 0.8333, 0.6667, 0.2128], ["Si", 0.8333, 0.1667, 0.2128], ["C", 0.1667, 0.6667, 0.2261], ["C", 0.3333, 0.0, 0.2261], ["C", 0.1667, 0.1667, 0.2261], ["C", 0.3333, 0.5, 0.2261], ["C", 0.5, 0.8333, 0.2261], ["C", 0.5, 0.3333, 0.2261], ["C", 0.6667, 0.6667, 0.2261], ["C", 0.8333, 0.0, 0.2261], ["C", 0.6667, 0.1667, 0.2261], ["C", 0.8333, 0.5, 0.2261], ["C", 0.0, 0.8333, 0.2261], ["C", 0.0, 0.3333, 0.2261], ["H", 0.1667, 0.6667, 0.2487], ["H", 0.3333, 0.0, 0.2487], ["H", 0.1667, 0.1667, 0.2487], ["H", 0.3333, 0.5, 0.2487], ["H", 0.5, 0.8333, 0.2487], ["H", 0.5, 0.3333, 0.2487], ["H", 0.6667, 0.6667, 0.2487], ["H", 0.8333, 0.0, 0.2487], ["H", 0.6667, 0.1667, 0.2487], ["H", 0.8333, 0.5, 0.2487], ["H", 0.0, 0.8333, 0.2487], ["H", 0.0, 0.3333, 0.2487], ["Si", 0.3716, 0.5505, 0.7095], ["Si", 0.3264, 0.1767, 0.82], ["O", 0.7441, 0.1893, 0.7157], ["O", 0.2855, 0.5972, 0.8156], ["In", 0.8179, 0.6214, 0.8213], ["In", 0.9541, 0.4906, 0.7771], ["O", 0.754, 0.5378, 0.6643], ["O", 0.5018, 0.0244, 0.9669], ["O", 0.6602, 0.8437, 0.6129], ["O", 0.3116, 0.6482, 0.6138], ["Si", 0.1355, 0.4772, 0.9034], ["O", 0.8881, 0.0576, 0.7217], ["O", 0.8332, 0.6702, 0.9622], ["O", 0.4684, 0.1119, 0.7018], ["O", 0.1877, 0.7136, 0.6552], ["O", 0.0209, 0.7927, 0.9182], ["O", 0.1756, 0.8465, 0.6119], ["O", 0.8228, 0.3921, 0.8712], ["O", 0.1837, 0.3532, 0.9659], ["Si", 0.8993, 0.8359, 0.6353], ["O", 0.2973, 0.0132, 0.6568], ["O", 0.0133, 0.963, 0.7674], ["O", 0.8513, 0.1714, 0.6139], ["O", 0.4808, 0.7052, 0.7249], ["In", 0.7477, 0.9658, 0.9331], ["O", 0.2344, 0.8447, 0.7051], ["O", 0.8408, 0.7004, 0.6134], ["Si", 0.1757, 0.8535, 0.6462], ["Si", 0.3081, 0.9285, 0.852], ["Si", 0.5882, 0.2947, 0.7857], ["Si", 0.3898, 0.3716, 0.7523], ["O", 0.4775, 0.9762, 0.8552], ["O", 0.2689, 0.0691, 0.7919], ["Si", 0.1021, 0.7357, 0.8962], ["O", 0.0039, 0.6557, 0.8691], ["In", 0.1855, 0.9906, 0.9421], ["O", 0.3882, 0.0855, 0.9226], ["In", 0.3588, 0.4537, 0.6431], ["O", 0.6375, 0.3183, 0.9674], ["O", 0.2094, 0.513, 0.7149], ["O", 0.161, 0.4568, 0.654], ["O", 0.2292, 0.804, 0.8284], ["O", 0.6764, 0.0032, 0.8962], ["Si", 0.7097, 0.4539, 0.8804], ["Si", 0.6601, 0.3812, 0.6497], ["O", 0.1099, 0.4753, 0.8684], ["O", 0.7424, 0.4468, 0.7875], ["O", 0.3954, 0.4165, 0.7197], ["O", 0.2859, 0.4929, 0.9176], ["In", 0.2162, 0.4027, 0.798], ["O", 0.1826, 0.834, 0.9668], ["O", 0.2398, 0.8771, 0.8836], ["O", 0.9866, 0.9874, 0.6148], ["O", 0.7974, 0.8573, 0.6569], ["O", 0.3303, 0.1661, 0.6123], ["In", 0.8883, 0.1193, 0.763], ["In", 0.6536, 0.7626, 0.6892], ["O", 0.0159, 0.3359, 0.7763], ["In", 0.6293, 0.8567, 0.8606], ["O", 0.4433, 0.8651, 0.7949], ["O", 0.6612, 0.9496, 0.7616], ["O", 0.361, 0.1719, 0.9673], ["In", 0.183, 0.6747, 0.7303], ["Si", 0.7963, 0.0894, 0.6991], ["O", 0.8852, 0.035, 0.8027], ["O", 0.6556, 0.3755, 0.7167], ["O", 0.707, 0.5628, 0.8572], ["In", 0.8142, 0.5757, 0.7078], ["O", 0.1722, 0.6817, 0.7757], ["Si", 0.3305, 0.1706, 0.6463], ["O", 0.0208, 0.8319, 0.6555], ["In", 0.6151, 0.722, 0.7581], ["In", 0.5589, 0.1192, 0.8884], ["O", 0.6817, 0.3608, 0.616], ["Si", 0.1667, 0.5836, 0.6346], ["Si", 0.6359, 0.2373, 0.701], ["O", 0.9723, 0.8377, 0.8202], ["O", 0.6517, 0.8319, 0.9658], ["Si", 0.3192, 0.4983, 0.9514], ["O", 0.6828, 0.2605, 0.6671], ["O", 0.4178, 0.9479, 0.746], ["O", 0.4643, 0.4964, 0.9639], ["O", 0.2462, 0.0538, 0.735], ["O", 0.4256, 0.5104, 0.772], ["O", 0.6428, 0.9528, 0.6851], ["O", 0.999, 0.3345, 0.9149], ["Si", 0.8404, 0.7003, 0.9278], ["O", 0.22, 0.2469, 0.7613], ["O", 0.5153, 0.0102, 0.6156], ["Si", 0.5345, 0.9833, 0.7709], ["O", 0.1856, 0.3356, 0.6102], ["O", 0.6127, 0.156, 0.7796], ["O", 0.0189, 0.0056, 0.9633], ["O", 0.4836, 0.3159, 0.6549], ["O", 0.3283, 0.643, 0.9657], ["O", 0.0235, 0.5189, 0.6141], ["Si", 0.9799, 0.5016, 0.8566], ["Si", 0.3428, 0.992, 0.7209], ["O", 0.7764, 0.5435, 0.9114], ["O", 0.8285, 0.1547, 0.9645], ["O", 0.9889, 0.5012, 0.9659], ["O", 0.2211, 0.2244, 0.6576], ["O", 0.2509, 0.2719, 0.8231], ["O", 0.5028, 0.2734, 0.815], ["O", 0.4449, 0.5905, 0.6774], ["O", 0.9594, 0.5157, 0.823], ["O", 0.7382, 0.7069, 0.7224], ["O", 0.7825, 0.8025, 0.9172], ["In", 0.851, 0.3392, 0.9405], ["O", 0.7587, 0.7451, 0.7887], ["Si", 0.281, 0.7345, 0.8036], ["Si", 0.5088, 0.1626, 0.949], ["Si", 0.185, 0.0756, 0.7642], ["O", 0.8745, 0.1551, 0.6692], ["O", 0.2935, 0.0702, 0.8465], ["O", 0.5099, 0.5158, 0.613], ["Si", 0.9094, 0.9002, 0.7969], ["In", 0.6786, 0.0072, 0.6401], ["O", 0.9613, 0.5741, 0.7359], ["In", 0.036, 0.2278, 0.6417], ["O", 0.1426, 0.6292, 0.9127], ["O", 0.6486, 0.2023, 0.9271], ["O", 0.4895, 0.3032, 0.7604], ["O", 0.5582, 0.31, 0.8832]]}, "structure_after_r2scan": {"lattice_angstrom": [[9.228, 5.328, 0.0], [-9.228, 5.328, 0.0], [0.0, 0.0, 47.332]], "sites_fractional": [["Si", 0.0036, 0.5036, 0.5792], ["Si", 0.17, 0.837, 0.5777], ["Si", 0.9968, 0.9968, 0.5794], ["Si", 0.1704, 0.3334, 0.5766], ["Si", 0.3316, 0.6644, 0.5789], ["Si", 0.3339, 0.1666, 0.5785], ["Si", 0.5028, 0.5036, 0.5794], ["Si", 0.6648, 0.8357, 0.5798], ["Si", 0.5034, 0.0017, 0.5814], ["Si", 0.6691, 0.3361, 0.5813], ["Si", 0.8343, 0.6717, 0.5791], ["Si", 0.8376, 0.1687, 0.5795], ["C", 0.1676, 0.6684, 0.5653], ["C", 0.3375, 0.002, 0.5657], ["C", 0.1646, 0.1624, 0.5654], ["C", 0.3358, 0.5014, 0.5649], ["C", 0.4968, 0.8325, 0.5662], ["C", 0.5021, 0.3342, 0.5666], ["C", 0.6677, 0.6693, 0.5657], ["C", 0.8335, 0.0007, 0.5657], ["C", 0.6693, 0.1693, 0.5672], ["C", 0.8344, 0.5022, 0.5672], ["C", 0.0014, 0.8346, 0.5653], ["C", 0.0018, 0.3357, 0.5657], ["Si", 0.1672, 0.6671, 0.5257], ["Si", 0.3351, 0.0007, 0.526], ["Si", 0.1659, 0.1651, 0.5257], ["Si", 0.3346, 0.501, 0.5256], ["Si", 0.4994, 0.8334, 0.5264], ["Si", 0.501, 0.3337, 0.5264], ["Si", 0.6669, 0.6676, 0.5261], ["Si", 0.8336, 0.0002, 0.5261], ["Si", 0.6671, 0.1673, 0.5268], ["Si", 0.8334, 0.5004, 0.5266], ["Si", 0.0002, 0.834, 0.5258], ["Si", 1.0, 0.3338, 0.5259], ["C", 0.1667, 0.5, 0.5126], ["C", 0.3333, 0.8333, 0.5126], ["C", 0.1667, 1.0, 0.5126], ["C", 0.3333, 0.3333, 0.5126], ["C", 0.5, 0.6667, 0.5126], ["C", 0.5, 0.1667, 0.5126], ["C", 0.6667, 0.5, 0.5126], ["C", 0.8333, 0.8333, 0.5126], ["C", 0.6667, 1.0, 0.5126], ["C", 0.8333, 0.3333, 0.5126], ["C", 0.0, 0.6667, 0.5126], ["C", 0.0, 0.1667, 0.5126], ["Si", 0.1667, 0.5, 0.4726], ["Si", 0.3333, 0.8333, 0.4726], ["Si", 0.1667, 1.0, 0.4726], ["Si", 0.3333, 0.3333, 0.4726], ["Si", 0.5, 0.6667, 0.4726], ["Si", 0.5, 0.1667, 0.4726], ["Si", 0.6667, 0.5, 0.4726], ["Si", 0.8333, 0.8333, 0.4726], ["Si", 0.6667, 1.0, 0.4726], ["Si", 0.8333, 0.3333, 0.4726], ["Si", 0.0, 0.6667, 0.4726], ["Si", 0.0, 0.1667, 0.4726], ["C", 0.1667, 0.6667, 0.4593], ["C", 0.3333, 0.0, 0.4593], ["C", 0.1667, 0.1667, 0.4593], ["C", 0.3333, 0.5, 0.4593], ["C", 0.5, 0.8333, 0.4593], ["C", 0.5, 0.3333, 0.4593], ["C", 0.6667, 0.6667, 0.4593], ["C", 0.8333, 0.0, 0.4593], ["C", 0.6667, 0.1667, 0.4593], ["C", 0.8333, 0.5, 0.4593], ["C", 0.0, 0.8333, 0.4593], ["C", 0.0, 0.3333, 0.4593], ["Si", 0.1667, 0.6667, 0.4194], ["Si", 0.3333, 0.0, 0.4194], ["Si", 0.1667, 0.1667, 0.4194], ["Si", 0.3333, 0.5, 0.4194], ["Si", 0.5, 0.8333, 0.4194], ["Si", 0.5, 0.3333, 0.4194], ["Si", 0.6667, 0.6667, 0.4194], ["Si", 0.8333, 0.0, 0.4194], ["Si", 0.6667, 0.1667, 0.4194], ["Si", 0.8333, 0.5, 0.4194], ["Si", 0.0, 0.8333, 0.4194], ["Si", 0.0, 0.3333, 0.4194], ["C", 1.0, 0.5, 0.4062], ["C", 0.1667, 0.8333, 0.4062], ["C", 0.0, 0.0, 0.4062], ["C", 0.1667, 0.3333, 0.4062], ["C", 0.3333, 0.6667, 0.4062], ["C", 0.3333, 0.1667, 0.4062], ["C", 0.5, 0.5, 0.4062], ["C", 0.6667, 0.8333, 0.4062], ["C", 0.5, 1.0, 0.4062], ["C", 0.6667, 0.3333, 0.4062], ["C", 0.8333, 0.6667, 0.4062], ["C", 0.8333, 0.1667, 0.4062], ["Si", 1.0, 0.5, 0.3662], ["Si", 0.1667, 0.8333, 0.3662], ["Si", 0.0, 0.0, 0.3662], ["Si", 0.1667, 0.3333, 0.3662], ["Si", 0.3333, 0.6667, 0.3662], ["Si", 0.3333, 0.1667, 0.3662], ["Si", 0.5, 0.5, 0.3662], ["Si", 0.6667, 0.8333, 0.3662], ["Si", 0.5, 1.0, 0.3662], ["Si", 0.6667, 0.3333, 0.3662], ["Si", 0.8333, 0.6667, 0.3662], ["Si", 0.8333, 0.1667, 0.3662], ["C", 0.1667, 0.6667, 0.3529], ["C", 0.3333, 0.0, 0.3529], ["C", 0.1667, 0.1667, 0.3529], ["C", 0.3333, 0.5, 0.3529], ["C", 0.5, 0.8333, 0.3529], ["C", 0.5, 0.3333, 0.3529], ["C", 0.6667, 0.6667, 0.3529], ["C", 0.8333, 0.0, 0.3529], ["C", 0.6667, 0.1667, 0.3529], ["C", 0.8333, 0.5, 0.3529], ["C", 0.0, 0.8333, 0.3529], ["C", 0.0, 0.3333, 0.3529], ["H", 0.1667, 0.6667, 0.3303], ["H", 0.3333, 0.0, 0.3303], ["H", 0.1667, 0.1667, 0.3303], ["H", 0.3333, 0.5, 0.3303], ["H", 0.5, 0.8333, 0.3303], ["H", 0.5, 0.3333, 0.3303], ["H", 0.6667, 0.6667, 0.3303], ["H", 0.8333, 0.0, 0.3303], ["H", 0.6667, 0.1667, 0.3303], ["H", 0.8333, 0.5, 0.3303], ["H", 0.0, 0.8333, 0.3303], ["H", 0.0, 0.3333, 0.3303], ["Si", 0.997, 0.4987, 0.9995], ["Si", 0.168, 0.8315, 0.0001], ["Si", 0.0002, 0.9986, 0.9978], ["Si", 0.1659, 0.3334, 0.0007], ["Si", 0.3303, 0.6631, 0.9999], ["Si", 0.3369, 0.1663, 0.0013], ["Si", 0.494, 0.4985, 0.999], ["Si", 0.6641, 0.8322, 0.9988], ["Si", 0.4985, 0.9999, 0.001], ["Si", 0.6614, 0.3303, 0.001], ["Si", 0.8325, 0.6658, 0.9975], ["Si", 0.8326, 0.1635, 0.0005], ["C", 0.1647, 0.6637, 0.0132], ["C", 0.3321, 0.9986, 0.0146], ["C", 0.166, 0.1644, 0.0121], ["C", 0.3316, 0.4987, 0.0144], ["C", 0.4969, 0.8312, 0.0127], ["C", 0.4983, 0.3353, 0.0137], ["C", 0.6646, 0.6638, 0.0115], ["C", 0.8336, 0.9971, 0.0127], ["C", 0.6669, 0.1659, 0.014], ["C", 0.8293, 0.4992, 0.0125], ["C", 0.9978, 0.8314, 0.012], ["C", 0.9983, 0.3316, 0.0133], ["Si", 0.1667, 0.6662, 0.0529], ["Si", 0.3332, 0.9997, 0.0536], ["Si", 0.1663, 0.1659, 0.0527], ["Si", 0.3335, 0.5001, 0.0534], ["Si", 0.4994, 0.8329, 0.0528], ["Si", 0.4999, 0.3344, 0.0533], ["Si", 0.6665, 0.666, 0.0522], ["Si", 0.834, 0.9995, 0.0527], ["Si", 0.6672, 0.1668, 0.0534], ["Si", 0.8327, 0.5004, 0.0527], ["Si", 0.9992, 0.8331, 0.0523], ["Si", 1.0, 0.3335, 0.053], ["C", 0.1667, 0.5, 0.0664], ["C", 0.3333, 0.8333, 0.0664], ["C", 0.1667, 1.0, 0.0664], ["C", 0.3333, 0.3333, 0.0664], ["C", 0.5, 0.6667, 0.0664], ["C", 0.5, 0.1667, 0.0664], ["C", 0.6667, 0.5, 0.0664], ["C", 0.8333, 0.8333, 0.0664], ["C", 0.6667, 1.0, 0.0664], ["C", 0.8333, 0.3333, 0.0664], ["C", 0.0, 0.6667, 0.0664], ["C", 0.0, 0.1667, 0.0664], ["Si", 0.1667, 0.5, 0.1064], ["Si", 0.3333, 0.8333, 0.1064], ["Si", 0.1667, 1.0, 0.1064], ["Si", 0.3333, 0.3333, 0.1064], ["Si", 0.5, 0.6667, 0.1064], ["Si", 0.5, 0.1667, 0.1064], ["Si", 0.6667, 0.5, 0.1064], ["Si", 0.8333, 0.8333, 0.1064], ["Si", 0.6667, 1.0, 0.1064], ["Si", 0.8333, 0.3333, 0.1064], ["Si", 0.0, 0.6667, 0.1064], ["Si", 0.0, 0.1667, 0.1064], ["C", 0.1667, 0.6667, 0.1197], ["C", 0.3333, 0.0, 0.1197], ["C", 0.1667, 0.1667, 0.1197], ["C", 0.3333, 0.5, 0.1197], ["C", 0.5, 0.8333, 0.1197], ["C", 0.5, 0.3333, 0.1197], ["C", 0.6667, 0.6667, 0.1197], ["C", 0.8333, 0.0, 0.1197], ["C", 0.6667, 0.1667, 0.1197], ["C", 0.8333, 0.5, 0.1197], ["C", 0.0, 0.8333, 0.1197], ["C", 0.0, 0.3333, 0.1197], ["Si", 0.1667, 0.6667, 0.1596], ["Si", 0.3333, 0.0, 0.1596], ["Si", 0.1667, 0.1667, 0.1596], ["Si", 0.3333, 0.5, 0.1596], ["Si", 0.5, 0.8333, 0.1596], ["Si", 0.5, 0.3333, 0.1596], ["Si", 0.6667, 0.6667, 0.1596], ["Si", 0.8333, 0.0, 0.1596], ["Si", 0.6667, 0.1667, 0.1596], ["Si", 0.8333, 0.5, 0.1596], ["Si", 0.0, 0.8333, 0.1596], ["Si", 0.0, 0.3333, 0.1596], ["C", 1.0, 0.5, 0.1728], ["C", 0.1667, 0.8333, 0.1728], ["C", 0.0, 0.0, 0.1728], ["C", 0.1667, 0.3333, 0.1728], ["C", 0.3333, 0.6667, 0.1728], ["C", 0.3333, 0.1667, 0.1728], ["C", 0.5, 0.5, 0.1728], ["C", 0.6667, 0.8333, 0.1728], ["C", 0.5, 1.0, 0.1728], ["C", 0.6667, 0.3333, 0.1728], ["C", 0.8333, 0.6667, 0.1728], ["C", 0.8333, 0.1667, 0.1728], ["Si", 1.0, 0.5, 0.2128], ["Si", 0.1667, 0.8333, 0.2128], ["Si", 0.0, 0.0, 0.2128], ["Si", 0.1667, 0.3333, 0.2128], ["Si", 0.3333, 0.6667, 0.2128], ["Si", 0.3333, 0.1667, 0.2128], ["Si", 0.5, 0.5, 0.2128], ["Si", 0.6667, 0.8333, 0.2128], ["Si", 0.5, 1.0, 0.2128], ["Si", 0.6667, 0.3333, 0.2128], ["Si", 0.8333, 0.6667, 0.2128], ["Si", 0.8333, 0.1667, 0.2128], ["C", 0.1667, 0.6667, 0.2261], ["C", 0.3333, 0.0, 0.2261], ["C", 0.1667, 0.1667, 0.2261], ["C", 0.3333, 0.5, 0.2261], ["C", 0.5, 0.8333, 0.2261], ["C", 0.5, 0.3333, 0.2261], ["C", 0.6667, 0.6667, 0.2261], ["C", 0.8333, 0.0, 0.2261], ["C", 0.6667, 0.1667, 0.2261], ["C", 0.8333, 0.5, 0.2261], ["C", 0.0, 0.8333, 0.2261], ["C", 0.0, 0.3333, 0.2261], ["H", 0.1667, 0.6667, 0.2487], ["H", 0.3333, 0.0, 0.2487], ["H", 0.1667, 0.1667, 0.2487], ["H", 0.3333, 0.5, 0.2487], ["H", 0.5, 0.8333, 0.2487], ["H", 0.5, 0.3333, 0.2487], ["H", 0.6667, 0.6667, 0.2487], ["H", 0.8333, 0.0, 0.2487], ["H", 0.6667, 0.1667, 0.2487], ["H", 0.8333, 0.5, 0.2487], ["H", 0.0, 0.8333, 0.2487], ["H", 0.0, 0.3333, 0.2487], ["Si", 0.3666, 0.5131, 0.7109], ["Si", 0.3192, 0.1369, 0.8217], ["O", 0.7416, 0.1685, 0.7158], ["O", 0.2827, 0.5577, 0.817], ["In", 0.8127, 0.5912, 0.8211], ["In", 0.9532, 0.4587, 0.7782], ["O", 0.7624, 0.512, 0.6649], ["O", 0.4996, 0.0178, 0.967], ["O", 0.6611, 0.8445, 0.6134], ["O", 0.3084, 0.641, 0.6138], ["Si", 0.1294, 0.4513, 0.9043], ["O", 0.8886, 0.0377, 0.7217], ["O", 0.8343, 0.6661, 0.9623], ["O", 0.4628, 0.0824, 0.7038], ["O", 0.1858, 0.7082, 0.6547], ["O", 0.0257, 0.7803, 0.9178], ["O", 0.1734, 0.8432, 0.6117], ["O", 0.8226, 0.3811, 0.8713], ["O", 0.1812, 0.3487, 0.9662], ["Si", 0.8964, 0.8267, 0.6354], ["O", 0.2948, 0.006, 0.6572], ["O", 0.0082, 0.938, 0.7696], ["O", 0.8492, 0.1694, 0.6142], ["O", 0.4684, 0.6686, 0.727], ["In", 0.8038, 0.9859, 0.9388], ["O", 0.2412, 0.8093, 0.7068], ["O", 0.84, 0.6928, 0.6133], ["Si", 0.1736, 0.8478, 0.6457], ["Si", 0.3204, 0.9006, 0.8537], ["Si", 0.585, 0.2556, 0.7877], ["Si", 0.3942, 0.3369, 0.7536], ["O", 0.4925, 0.9644, 0.8565], ["O", 0.2628, 0.0302, 0.7935], ["Si", 0.1069, 0.7159, 0.8974], ["O", 0.0111, 0.6432, 0.8695], ["In", 0.1889, 0.9911, 0.9419], ["O", 0.3913, 0.0805, 0.9219], ["In", 0.3533, 0.4464, 0.642], ["O", 0.6384, 0.3108, 0.9664], ["O", 0.2019, 0.469, 0.7163], ["O", 0.1563, 0.4506, 0.6541], ["O", 0.2452, 0.7763, 0.8299], ["O", 0.7159, 0.9949, 0.8997], ["Si", 0.7106, 0.442, 0.8812], ["Si", 0.6578, 0.3594, 0.6497], ["O", 0.1064, 0.4535, 0.8694], ["O", 0.7384, 0.4094, 0.7897], ["O", 0.3975, 0.3841, 0.7213], ["O", 0.2848, 0.4788, 0.9179], ["In", 0.216, 0.3657, 0.7988], ["O", 0.1761, 0.8323, 0.9665], ["O", 0.2571, 0.8447, 0.8857], ["O", 0.9816, 0.9805, 0.6152], ["O", 0.7877, 0.8328, 0.6574], ["O", 0.3258, 0.1605, 0.6125], ["In", 0.8854, 0.0875, 0.7636], ["In", 0.6467, 0.74, 0.6896], ["O", 0.0132, 0.3021, 0.778], ["In", 0.7066, 0.8246, 0.8774], ["O", 0.4493, 0.8208, 0.7951], ["O", 0.6612, 0.9176, 0.7607], ["O", 0.3597, 0.1662, 0.9667], ["In", 0.1812, 0.636, 0.7312], ["Si", 0.7939, 0.0676, 0.6994], ["O", 0.8696, 0.0009, 0.8041], ["O", 0.648, 0.3506, 0.7159], ["O", 0.7133, 0.5617, 0.8593], ["In", 0.8128, 0.5496, 0.7083], ["O", 0.1743, 0.6467, 0.7771], ["Si", 0.3285, 0.1637, 0.6465], ["O", 0.0197, 0.8259, 0.6556], ["In", 0.6113, 0.6885, 0.7585], ["In", 0.566, 0.1069, 0.8885], ["O", 0.6793, 0.3462, 0.616], ["Si", 0.1627, 0.5769, 0.6343], ["Si", 0.6284, 0.2101, 0.7011], ["O", 0.9626, 0.8114, 0.8229], ["O", 0.6613, 0.8331, 0.9652], ["Si", 0.3182, 0.4921, 0.952], ["O", 0.6684, 0.2279, 0.6667], ["O", 0.4167, 0.9227, 0.7489], ["O", 0.4642, 0.4921, 0.964], ["O", 0.2344, 0.01, 0.7365], ["O", 0.4309, 0.4741, 0.7739], ["O", 0.6395, 0.9316, 0.6861], ["O", 0.9941, 0.3069, 0.9158], ["Si", 0.8491, 0.6859, 0.9284], ["O", 0.2234, 0.2141, 0.7627], ["O", 0.5107, 0.0054, 0.6156], ["Si", 0.536, 0.9486, 0.7722], ["O", 0.1817, 0.3304, 0.6103], ["O", 0.6135, 0.1191, 0.7828], ["O", 0.0061, 0.0014, 0.9619], ["O", 0.4842, 0.3042, 0.6552], ["O", 0.3261, 0.6373, 0.9654], ["O", 0.0206, 0.5143, 0.6139], ["Si", 0.9827, 0.4874, 0.8572], ["Si", 0.3408, 0.9581, 0.7228], ["O", 0.7799, 0.5278, 0.9124], ["O", 0.8358, 0.1594, 0.9659], ["O", 0.9874, 0.4982, 0.9658], ["O", 0.2203, 0.2191, 0.6578], ["O", 0.2416, 0.2304, 0.8245], ["O", 0.4957, 0.2355, 0.8166], ["O", 0.4409, 0.5596, 0.6791], ["O", 0.9618, 0.4999, 0.8236], ["O", 0.7321, 0.679, 0.7224], ["O", 0.7906, 0.7892, 0.9163], ["In", 0.8526, 0.3352, 0.9409], ["O", 0.7566, 0.7131, 0.7894], ["Si", 0.2857, 0.6983, 0.8048], ["Si", 0.5101, 0.1544, 0.9488], ["Si", 0.1817, 0.0411, 0.7657], ["O", 0.8704, 0.1351, 0.6693], ["O", 0.2873, 0.0317, 0.8483], ["O", 0.5097, 0.5117, 0.6132], ["Si", 0.9019, 0.8717, 0.7987], ["In", 0.6734, 0.0053, 0.6403], ["O", 0.9579, 0.5436, 0.7373], ["In", 0.0322, 0.2186, 0.6415], ["O", 0.1238, 0.5959, 0.9145], ["O", 0.6516, 0.1867, 0.9268], ["O", 0.4892, 0.2623, 0.7615], ["O", 0.5595, 0.2979, 0.8829]]}, "definitions": "The barrier for holes is the channel's valence edge less the insulator's, and that for electrons is the insulator's conduction edge less the channel's. By our own rule, the glass's valence edge passes over one filled level for every 20 anions, which in oxides usually puts it 0.2 to 0.7 eV under the highest, and with nitrogen can put it further. Its conduction edge passes over up to as many empty levels that are spread over fewer than ten atoms.", "run_times": ["r²SCAN and HSE06 on the channel's crystal (8 atoms): 8 s on 16 vCPUs (Intel Xeon).", "melt, quench and vibrations of the glass with PET-MAD, 6 runs (112 atoms): 920 to 2,417 s each on 4 vCPUs (AMD EPYC, Intel Xeon).", "r²SCAN relaxation of the glass in the DFT code, 6 runs (112 atoms): 175 to 340 s each on 16 vCPUs (AMD EPYC, Intel Xeon).", "levels of the glass in the DFT code, once with HSE06 and twice with dielectric-dependent PBE0, 6 runs (112 atoms): 229 to 602 s each on 16 vCPUs (AMD EPYC, Intel Xeon).", "melt and quench of the insulator on the channel with PET-MAD, 10 runs (292 atoms): 1,297 to 2,616 s each on 16 vCPUs (AMD EPYC).", "r²SCAN relaxation of the stack in the DFT code, 10 runs (388 atoms): 229 to 1,146 s each on 16 vCPUs (AMD EPYC, Intel Xeon)."]}